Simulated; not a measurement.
{"formula": "CsNa4Cu3F12", "space_group": "Im-3", "property": "Bader charges", "method": {"name": "r²SCAN, with Bader's analysis of the density", "program": "our DFT code", "known_error": "In our tests on over 100 crystals, our DFT code's and VASP's mean charges of an element differed by 0.01 e in the median, and by about 0.3 e at most, in perchlorates, where our DFT code's match a calculation with all the electrons."}, "notes": ["A Bader charge is not an oxidation state: in a salt it's usually smaller, and in an alloy it also counts how the atoms share the space.", "Our own script averages the atoms' charges, and gives any maximum of the density on a bond between two like atoms of a non-metal or metalloid to those atoms.", "Electrons between the atoms, as in an electride, count as an atom's unless the density has a maximum there.", "The remaining notes are on the crystal's structure and ground state.", "Without a U, r²SCAN can turn an insulating oxide or halide with moments into a metal.", "r²SCAN can give a metal moments that are too large, or that the real one lacks, and can choose the wrong order."], "caution": "The crystal's structure or ground state is in some doubt; see the notes after the results.", "structure": {"cell": {"a": 8.149}, "sites": [["Cs", "2a", 0, 0, 0], ["Na", "8c", 0.25, 0.25, 0.25], ["Cu", "6b", 0, 0.5, 0.5], ["F", "24g", 0, 0.1589, 0.3395]], "relaxed_in": "r²SCAN", "starting_structure": "a calculated one from the Alexandria database"}, "values": {"mean_charges_e": {"Cs": 0.91, "Na": 0.9, "Cu": 1.43, "F": -0.74}, "mean_basin_volumes_Å3": {"Cs": 29.7, "Na": 7.9, "Cu": 10.8, "F": 14.8}}, "ground_state": {"method": "r²SCAN", "program": "our DFT code", "energy_above_hull_meV_per_atom": 48, "magnetic_order": "ferromagnetic", "kind_of_order_is_decided_in_this_method": false}, "notes_on_the_results": {"notes": ["The remaining notes are on the crystal's structure and ground state.", "The magnetic order is undecided, since the lowest states are too close to rank with confidence.", "The ground state's Fermi level lies less than 0.1 eV above a gap of about 0.8 eV, with 2 electrons between them for every 20 atoms, and less than 0.1 eV below a gap of about 1.7 eV, with 1 hole between them for every 20 atoms. A functional without exact exchange, or a high symmetry, can spread out a carrier that the real crystal traps."]}, "run_times": {"this_property": ["Our DFT code, r²SCAN single point with Bader charges (20 atoms, 432 k-points, spin-polarised): 19 s on 16 vCPUs (AMD EPYC)."]}}